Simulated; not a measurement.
{"formula": "NdEr3S6", "space_group": "P2_1/m", "property": "point defect", "of": {"defect": "interstitial H"}, "method": {"name": "HSE06 supercell at one k-point, with the atoms held where r²SCAN left them after a search in PBEsol, and corrected for its size", "program": "VASP 6.6.1, with our DFT code for the band gap and the permittivities, and pydefect 0.10.1 for the correction", "known_error": "Hydrogen's levels were 0.09 eV from measured ones on average in eight semiconductors."}, "notes": ["Charges from +1 to −1 were calculated, in a supercell of 60 atoms whose images lie 11.0 Å apart. There, at one mean-value k-point, away from Γ, VASP relaxed eleven defect structures with PBEsol, and then, with r²SCAN, the best at each charge that the defect held. A relaxation stops, often at its first step in the second functional, once it is predicted to gain under 4 meV more in the first or 8 meV in the second, and that gain is counted. One that runs out of steps may have up to 50 meV left. The size correction (after Kumagai and Oba) uses a static permittivity of 14.3 to 16.9 by axis.", "VASP then ran HSE06 on three of the defect's structures and on the perfect cell, with the atoms held. Those are the states that were stable in r²SCAN or might become so, and the hybrid hasn't tested any other charge. The valence-band top is the perfect cell's highest level, moved by r²SCAN's step from its k-point to the true top, and the gap of 1.8 eV is HSE06's by our DFT code. The 4f electrons of Nd and Er are held in the core, so any band edge, level or trapping that they would bring is left out.", "Only its likeliest places were calculated, so a lower one may have been missed. Only the nearest neighbours are listed, so longer bonds may be left out.", "The remaining notes are on the crystal's structure and ground state.", "Nd and Er are calculated as trivalent, with their 4f electrons held in the core, so those moments and levels are left out. Their PAW files are pslibrary's, regenerated with an added f projector that was set by agreement with VASP.", "The gap in r²SCAN is typically 20 to 30% too narrow, by our tests."], "values": {"host_band_gap_eV": 1.8, "stable_charges": [1, -1], "transition_levels": [{"charges": "+1/-1", "above_valence_band_eV": 1.42, "below_conduction_band_eV": 0.38}]}, "structure": {"cell": {"a": 10.992, "b": 3.952, "c": 11.262, "beta": 108.85}, "sites": [["Nd", "2e", 0.0492, 0.25, 0.1952], ["Er", "2e", 0.1614, 0.25, 0.5868], ["Er", "2e", 0.4412, 0.25, 0.3328], ["Er", "2e", 0.6801, 0.25, 0.0019], ["S", "2e", 0.1186, 0.25, 0.9635], ["S", "2e", 0.3944, 0.25, 0.5584], ["S", "2e", 0.4777, 0.25, 0.1117], ["S", "2e", 0.7343, 0.25, 0.7719], ["S", "2e", 0.8027, 0.25, 0.2513], ["S", "2e", 0.9182, 0.25, 0.5932]], "relaxed_in": "r²SCAN", "starting_structure": "a calculated one from the Materials Project"}, "ground_state": {"method": "r²SCAN", "program": "our DFT code", "energy_above_hull_meV_per_atom": 0, "magnetic_order_without_4f_moments": "none"}, "notes_on_the_results": {"notes": ["As the Fermi level rises through the gap, the defect's charge goes from +1 to −1. (+1/−1) lies 1.42 eV above the valence-band top and 0.38 eV below the conduction-band bottom. It takes more than one electron at once (negative U), and there the charge 0 lies 0.34 eV higher by a hydrogen-like estimate.", "Counting from the valence-band top, the study from r²SCAN's energies, in the same gap, has (+1/−1) at 1.42 eV.", "At a charge of +1, it has 2 S at 1.52 to 1.74 Å. At a charge of −1, it has 2 Er at 2.13 to 2.48 Å and 1 Nd at 2.16 Å."]}, "run_times": {"this_property": ["Our DFT code, r²SCAN single point (20 atoms, 24 k-points): 19 s on 4 vCPUs (Intel Xeon).", "Our DFT code, HSE06 single point (20 atoms, 48 k-points): 1.9 min on 32 vCPUs (AMD EPYC).", "Our DFT code, r²SCAN single point with band energies (20 atoms, 48 k-points, bands at 4 k-points): 24 s on 4 vCPUs (Intel Xeon).", "Our DFT code, r²SCAN DFPT Γ-point phonons, permittivity and Born charges with their ground state (20 atoms, 48 k-points, 336-point k-mesh for the field's response in a reduced basis): 34 min on 16 vCPUs (Intel Xeon).", "pydefect, finite-size charge corrections, 13 runs: 2 to 4 s each on 4 vCPUs (AMD EPYC), summing to 33 s.", "Its runs, timed or not, include those on the perfect crystal, and the semilocal search for the defect's structures."]}}